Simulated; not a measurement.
{"material": "amorphous Al₆₆Hf₂₅La₉ oxide", "family": "amorphous high-κ oxides", "design": {"base": "Al", "second": "La", "second_percent": 9, "third": "Hf", "third_percent": 25, "fourth": null, "fourth_percent": 0, "nitrogen": 0}, "nominal_atomic_percent": {"Al": 25.14, "Hf": 9.52, "La": 3.43, "O": 61.9}, "method": "One cell of this glass, which learned potentials quenched from the melt and DFT then relaxed. One cell's values scatter about the glass's. Springs kept the hot anions from pairing. So fast a quench leaves more disorder than a real glass has, and the composition may really crystallise or unmix. VASP then calculated the cells in r²SCAN+rVV10 at one k-point, without spin. A cell counts as relaxed if no force is over 0.15 eV/Å. A learned potential proposes how the ions follow a strain or a field, and directions in which it slides are pinned. That can leave one cell's modulus a fifth too high. The moduli are Voigt's averages, an upper bound. Neighbours are counted within 1.32 times the cation's usual distance to its three nearest anions, and their means are over the cations. The mean bond length averages each kind of bond's median. The formation energy is from the elements' crystals and molecules, whose runs had their own cutoff and k-meshes, with no correction. The electrons' responses are plain r²SCAN's. The spectrum is of independent electrons on a finer mesh, with the empty bands raised by HSE06's shift. Tauc's line is fitted where α is 30,000 to 200,000 per cm, and no gap is given where it ends well below the cells' lowest transitions. The index is at 633 nm, from ε∞ in a finite field, with that spectrum's dispersion.", "check_against_measurements": {"summary": "Against measurements on dense films and bulk glasses of oxides and oxynitrides, this method's mean error, and its root-mean-square error in a change, were: density 1% low and 5% (45 cases); Young's modulus 18% low and 21% (29 cases); index 1% high and 3% (34 cases); dielectric constant κ 3% low and 37% (76 cases); Tauc gap 13% low and 23% (31 cases, and 1 with no value). Over amorphous materials of all sorts, they were 1% high and 2% for 50 bond lengths, and 1% high and 13% for 53 coordination numbers. No formation energy or thermal conductivity was compared.", "properties": {"density": {"bar": "met", "least_change_taken_as_resolved": "12%"}, "Young's modulus": {"bar": "missed, with an error in a change of 21% (23% among films), against a bar of 11% and 64% for predicting no change", "least_change_taken_as_resolved": "26%"}, "refractive index": {"bar": "missed, with an error in a change of 4.1% among films, against a bar of 3.5% and 19% for predicting no change", "least_change_taken_as_resolved": "7%"}, "dielectric constant κ": {"bar": "missed, with an error in a change of 37% (45% among films), against a bar of 15% and 90% for predicting no change", "least_change_taken_as_resolved": "57%"}, "Tauc gap": {"bar": "missed, with an error in a change of 23%, against a bar of 9% and 39% for predicting no change", "least_change_taken_as_resolved": "26%"}, "mean bond length": {"bar": "missed, with an error in a change of 2.7% among films, against a bar of 2% and 22% for predicting no change", "least_change_taken_as_resolved": "4%"}, "mean coordination number": {"bar": "missed, with an error in a change of 13% (15% among films), against a bar of 10% and 69% for predicting no change", "least_change_taken_as_resolved": "17%"}}}, "atoms_in_the_cell": {"Al": 25, "Hf": 10, "La": 3, "O": 62}, "density_g_per_cm3": 5.228, "youngs_modulus_gpa": 127.788, "mean_coordination": 5.184, "mean_bond_length_angstrom": 1.978, "formation_energy_ev_per_atom": -3.387, "bulk_modulus_gpa": 106.194, "shear_modulus_gpa": 49.17, "failures": [], "structure_from_the_learned_potential": {"cubic_cell_side_angstrom": 10.707, "positions_angstrom": {"Al": [[7.505, 6.908, 1.102], [5.086, 10.573, 3.413], [3.785, 1.822, 5.634], [0.684, 10.218, 8.816], [7.316, 3.373, 8.216], [7.012, 8.943, 6.504], [6.797, 8.416, 3.947], [4.347, 0.0, 7.441], [3.879, 4.083, 0.669], [2.417, 9.384, 5.964], [7.751, 5.958, 7.984], [8.062, 0.329, 3.663], [1.235, 3.767, 4.842], [8.574, 8.419, 8.778], [4.877, 6.316, 0.038], [10.539, 8.39, 0.139], [1.981, 9.572, 2.978], [5.369, 1.769, 10.336], [3.896, 7.606, 3.927], [9.456, 8.674, 2.518], [6.249, 2.674, 4.917], [10.322, 0.642, 1.225], [2.71, 6.287, 6.3], [9.938, 2.084, 9.288], [5.275, 4.987, 2.723]], "Hf": [[6.009, 5.47, 5.677], [7.553, 0.175, 0.589], [1.832, 2.808, 9.783], [9.922, 5.467, 10.035], [5.57, 8.928, 9.384], [10.319, 5.967, 6.396], [2.214, 7.879, 9.034], [10.211, 9.458, 5.683], [9.07, 2.392, 6.029], [4.456, 3.82, 7.926]], "La": [[2.327, 2.018, 2.41], [1.375, 5.867, 2.108], [8.162, 3.442, 2.042]], "O": [[1.171, 9.444, 7.267], [5.46, 10.705, 10.401], [3.61, 10.622, 5.842], [6.974, 7.581, 8.212], [0.892, 3.803, 3.147], [7.87, 7.814, 2.636], [8.262, 5.52, 6.292], [1.609, 5.433, 5.263], [2.119, 4.205, 0.537], [6.695, 10.568, 2.509], [6.718, 5.415, 1.654], [8.689, 9.079, 7.036], [10.061, 9.172, 9.249], [4.057, 5.809, 1.497], [2.546, 3.878, 8.283], [4.718, 6.058, 4.064], [6.729, 2.067, 0.715], [4.748, 4.748, 9.957], [8.927, 1.151, 2.243], [9.394, 9.686, 1.047], [3.43, 10.644, 2.854], [4.782, 3.446, 5.817], [0.82, 6.843, 10.262], [5.905, 9.893, 7.505], [1.311, 9.604, 4.652], [7.14, 2.879, 6.445], [4.446, 3.473, 2.239], [7.516, 9.537, 9.756], [6.594, 7.472, 5.455], [2.304, 2.397, 4.932], [0.077, 7.808, 1.88], [9.687, 4.976, 1.203], [3.982, 1.712, 7.47], [2.57, 7.902, 2.859], [8.835, 7.257, 10.64], [9.156, 1.157, 10.49], [1.483, 9.36, 10.197], [8.148, 4.691, 9.248], [4.234, 5.691, 6.827], [3.208, 7.848, 5.583], [10.411, 3.859, 5.786], [5.929, 2.578, 8.896], [6.312, 4.89, 7.677], [5.139, 8.764, 3.542], [1.503, 6.702, 7.522], [3.723, 2.329, 10.616], [7.096, 9.902, 4.92], [0.887, 10.66, 2.22], [8.793, 2.344, 8.04], [6.498, 4.24, 4.01], [10.687, 3.696, 9.416], [9.965, 0.719, 5.89], [3.982, 7.395, 9.705], [5.142, 1.368, 4.42], [9.327, 9.739, 3.863], [7.875, 1.979, 4.326], [6.11, 7.56, 0.235], [9.476, 6.652, 8.206], [0.766, 1.871, 0.603], [0.702, 1.238, 8.741], [10.216, 7.446, 5.223], [3.597, 9.454, 8.416]]}}, "structure_relaxed_by_dft": {"cubic_cell_side_angstrom": 10.71, "positions_angstrom": {"Al": [[7.503, 6.907, 1.092], [5.092, 10.578, 3.413], [3.794, 1.829, 5.635], [0.678, 10.225, 8.826], [7.323, 3.383, 8.215], [7.028, 8.929, 6.525], [6.809, 8.416, 3.961], [4.357, 0.01, 7.445], [3.871, 4.088, 0.66], [2.417, 9.39, 5.981], [7.755, 5.966, 7.973], [8.076, 0.327, 3.679], [1.235, 3.767, 4.851], [8.581, 8.411, 8.801], [4.859, 6.334, 0.027], [10.552, 8.394, 0.142], [1.982, 9.582, 2.992], [5.379, 1.778, 10.34], [3.902, 7.609, 3.944], [9.454, 8.667, 2.522], [6.258, 2.668, 4.92], [10.324, 0.635, 1.225], [2.71, 6.283, 6.303], [9.946, 2.085, 9.295], [5.275, 4.986, 2.72]], "Hf": [[6.022, 5.449, 5.675], [7.555, 0.169, 0.588], [1.833, 2.81, 9.765], [9.925, 5.476, 10.023], [5.566, 8.931, 9.384], [10.332, 5.962, 6.393], [2.198, 7.898, 9.022], [10.206, 9.449, 5.682], [9.069, 2.4, 6.039], [4.455, 3.834, 7.93]], "La": [[2.317, 2.02, 2.396], [1.369, 5.862, 2.114], [8.169, 3.446, 2.066]], "O": [[1.172, 9.427, 7.286], [5.468, 0.007, 10.405], [3.597, 10.64, 5.856], [6.98, 7.588, 8.214], [0.868, 3.806, 3.155], [7.864, 7.814, 2.633], [8.272, 5.512, 6.284], [1.617, 5.443, 5.24], [2.11, 4.191, 0.54], [6.705, 10.566, 2.521], [6.718, 5.414, 1.651], [8.708, 9.069, 7.056], [10.074, 9.163, 9.26], [4.052, 5.807, 1.49], [2.532, 3.893, 8.265], [4.729, 6.06, 4.061], [6.741, 2.065, 0.717], [4.723, 4.764, 9.947], [8.93, 1.149, 2.245], [9.397, 9.681, 1.051], [3.432, 10.649, 2.867], [4.797, 3.451, 5.805], [0.82, 6.849, 10.255], [5.908, 9.888, 7.503], [1.308, 9.6, 4.666], [7.144, 2.899, 6.445], [4.433, 3.476, 2.237], [7.516, 9.532, 9.765], [6.6, 7.464, 5.467], [2.314, 2.408, 4.926], [0.068, 7.797, 1.879], [9.669, 4.994, 1.194], [4.003, 1.727, 7.472], [2.575, 7.91, 2.876], [8.826, 7.265, 10.624], [9.164, 1.138, 10.483], [1.485, 9.377, 10.215], [8.157, 4.701, 9.237], [4.235, 5.681, 6.82], [3.209, 7.851, 5.597], [10.431, 3.858, 5.812], [5.937, 2.596, 8.906], [6.314, 4.901, 7.678], [5.145, 8.775, 3.574], [1.488, 6.7, 7.512], [3.726, 2.342, 10.602], [7.131, 9.894, 4.939], [0.883, 10.666, 2.234], [8.804, 2.364, 8.046], [6.505, 4.233, 3.997], [10.691, 3.701, 9.429], [9.921, 0.701, 5.896], [3.971, 7.406, 9.692], [5.158, 1.355, 4.436], [9.345, 9.741, 3.858], [7.886, 1.981, 4.333], [6.104, 7.562, 0.232], [9.486, 6.653, 8.199], [0.769, 1.845, 0.574], [0.705, 1.244, 8.719], [10.198, 7.435, 5.209], [3.596, 9.477, 8.426]]}}, "run_times": ["melt and quench on the learned potential PET-MAD-S 1.6 (with VASP's single points, to correct its pressure), 6 runs (97 to 102 atoms): 9,951 to 11,048 s each on 4 vCPUs (AMD EPYC).", "r²SCAN+rVV10 relaxation in VASP, 6 runs (97 to 102 atoms): 405 to 1,761 s each on 16 vCPUs (AMD EPYC).", "r²SCAN response to a field in VASP, 4 runs (97 to 102 atoms): 811 to 2,008 s each on 16 vCPUs (AMD EPYC, Intel Xeon).", "r²SCAN+rVV10 force constants in VASP, 4 runs (97 to 102 atoms): 764 to 1,188 s each on 16 vCPUs (AMD EPYC).", "r²SCAN+rVV10 elastic constants in VASP, 6 runs (97 to 102 atoms): 650 to 1,510 s each on 16 vCPUs (AMD EPYC, Intel Xeon).", "HSE06 levels in VASP, 4 runs (97 to 102 atoms): 213 to 300 s each on 16 vCPUs (AMD EPYC).", "r²SCAN optical spectrum in VASP, 4 runs (97 to 102 atoms): 619 to 1,079 s each on 16 vCPUs (AMD EPYC)."]}